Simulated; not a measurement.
{"formula": "CrAu3", "space_group": "I4/mmm", "property": "electric field gradients and quadrupole couplings", "method": {"name": "r²SCAN", "program": "dft", "known_error": "In our tests on 74 crystals, none a known magnet or with a U, 83 quadrupole couplings lay typically 10% from the measured ones, but small ones can be far off, and in four salts with nearly degenerate d orbitals Fe's Mössbauer splittings were mostly 1.6 to 3 times too large."}, "notes": ["Spin–orbit coupling is left out, which can move the gradients at and beside Au. In our tests it moved some heavy elements' by next to nothing, and Bi's in Bi₂Se₃ by over half.", "The gradients are those of the magnetic state, whose order, uneven filling of the orbitals or slight distortion can give a site a gradient or an asymmetry that the structure's symmetry forbids. An NQR line leaves out the hyperfine field of that order, which would split it.", "The remaining notes are on the crystal's structure and ground state.", "r²SCAN puts the magnetic metals Cr, Fe and Co too low in energy beside many of their compounds, so one that has been made can seem unstable, most of all where that element is among its competing phases.", "r²SCAN can give a metal moments that are too large, or that the real one lacks, and can choose the wrong order."], "caution": "Some of these results are doubtful; see the notes after them.", "values": {"sites": null}, "structure": {"cell": {"a": 4.119, "c": 16.017}, "sites": [["Cr", "4e", 0, 0, 0.1268], ["Au", "4c", 0, 0.5, 0], ["Au", "4d", 0, 0.5, 0.25], ["Au", "4e", 0, 0, 0.3759]], "relaxed_in": "r²SCAN", "starting_structure": "a calculated one from the Alexandria database"}, "ground_state": {"method": "r²SCAN", "program": "dft", "energy_above_hull_meV_per_atom": 5, "magnetic_order": "antiferromagnetic"}, "notes_on_the_results": {"notes": ["The gradients are for atoms at rest. Vzz is the tensor's principal value of largest size, in 10²¹ V/m², and η its asymmetry. C_Q is the size of eQVzz/h, for ¹⁹⁷Au, which has spin 3/2 and Q = +547 mb (Stone, IAEA, INDC(NDS)-0833, 2021). A site's number counts its element's sites in the structure's order. None is given as a value, since a gradient at Au didn't settle.", "At Au1, Vzz = −3.82 at right angles to c and η = 0.85, so ¹⁹⁷Au has C_Q = 50.5 MHz and its NQR line at 28.1 MHz. A coarser mesh of k-points changes it by 8%.", "The gradient at Au2 didn't settle, since its Vzz of about +0.07 changes by 0.10 on a coarser mesh of k-points.", "At Au3, Vzz = −2.30 along c and η = 0, so ¹⁹⁷Au has C_Q = 30.5 MHz and its NQR line at 15.2 MHz.", "By Löwdin's projections, Au1's d orbitals hold 9.73 electrons, and dxy + dx²−y² − (dxz + dyz)/2 − dz² is 0.00, with z along the axis of Vzz; Au3's d orbitals hold 9.74 electrons, and dxy + dx²−y² − (dxz + dyz)/2 − dz² is 0.00, with z along the axis of Vzz. These counts move charge from anions to cations, so they compare only between sites with like neighbours, and to about 0.03 electron. A positive imbalance makes Vzz more positive, but uneven p orbitals, which aren't counted, often outweigh it.", "Vzz at other sites: Cr +0.06.", "At another element's site that isn't called unsure, a coarser mesh of k-points may change the gradient by up to a quarter, or by 0.04 × 10²¹ V/m² where it is small."]}, "run_times": {"this_property": ["r²SCAN single point with electric field gradients, 2 runs (16 atoms, spin-polarised, 800 eV cutoff): 38 s (324 k-points) and 63 s (676 k-points) on 16 vCPUs (AMD EPYC).", "r²SCAN single point (16 atoms, 324 k-points, spin-polarised): 25 s on 16 vCPUs (AMD EPYC).", "Together these used 34 vCPU-minutes."]}}